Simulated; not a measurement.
{"formula": "C32H20Cl4Cu2N2O8", "space_group": "C2/m", "property": "refractive index and optical absorption", "method": {"name": "r²SCAN+rVV10 by independent particles, moved to HSE06's gap, without excitons, local fields, phonons or spin–orbit coupling", "program": "dft", "known_error": "We have no test on magnets, and in our tests on 54 other crystals with direct gaps over 1.2 eV, it missed the refractive index measured below the gap by 3% on average."}, "notes": ["The onsets share the error of HSE06's gap. In our tests on nine magnetic oxides of copper, HSE06's gap was always wider than the measured one, by 1.4 eV on average.", "Coordinates of k are in the reciprocal axes of the conventional cell.", "The remaining notes are on the crystal's structure and ground state.", "r²SCAN binds monovalent Cu in oxides too weakly against divalent Cu and the metal, by about 0.1 eV for each Cu atom in our test against measurement. So it makes Cu₂O unstable against CuO and Cu, though the real one is stable. r²SCAN binds monovalent Cu in halides too weakly against divalent Cu and the metal, by 0.3 to 0.5 eV for each Cu atom in our tests against measurement. So it makes the real CuCl, CuBr and CuI unstable, and halides with less Cu too stable.", "Without a U, the gap in r²SCAN+rVV10 of a compound with moments on an open d shell can be several times too narrow.", "r²SCAN+rVV10 can choose the wrong magnetic order, or give one to a crystal that really has none."], "caution": "Some of these results are doubtful; see the notes after them.", "structure": {"cell": {"a": 16.185, "b": 9.658, "c": 12.18, "beta": 122.84}, "sites": [["N", "4g", 0, 0.1432, 0], ["H", "8j", 0.0242, 0.2227, 0.7535], ["H", "8j", 0.1179, 0.2785, 0.4049], ["H", "8j", 0.1513, 0.1311, 0.1202], ["H", "8j", 0.1467, 0.2777, 0.6268], ["H", "8j", 0.2059, 0.2216, 0.878], ["Cu", "4g", 0, 0.3682, 0], ["C", "4i", 0.0142, 0, 0.739], ["C", "4i", 0.2172, 0, 0.8817], ["C", "4i", 0.3255, 0, 0.9435], ["C", "4i", 0.3554, 0, 0.364], ["C", "4i", 0.3896, 0, 0.6122], ["C", "4i", 0.4246, 0, 0.7536], ["C", "8j", 0.0639, 0.1258, 0.7773], ["C", "8j", 0.0838, 0.0718, 0.0666], ["C", "8j", 0.1227, 0.3753, 0.4528], ["C", "8j", 0.1396, 0.3743, 0.5772], ["C", "8j", 0.1658, 0.1248, 0.8487], ["O", "8j", 0.0599, 0.3836, 0.191], ["O", "8j", 0.1326, 0.3834, 0.0343], ["Cl", "4i", 0.1138, 0, 0.3599], ["Cl", "4i", 0.3438, 0, 0.2136]], "relaxed_in": "r²SCAN+rVV10", "starting_structure": "a measured one from the Crystallography Open Database"}, "values": {"refractive_index_at_long_wavelengths": 1.68, "electronic_permittivity": 2.81, "refractive_index_at_589_nm": 1.7, "refractive_index_at_589_nm_by_polarisation": {"at 23° from c": 1.64, "at 56° from a": 1.73, "along b": 1.74}, "birefringence_at_long_wavelengths": 0.1, "birefringence_at_589_nm": 0.102, "abbe_number": 37, "onset_of_direct_absorption_at_1_per_μm_eV": 4.45, "onset_above_band_gap_eV": 0.56, "onset_of_direct_absorption_at_10_per_μm_eV": 5.08, "direct_absorption_at_589_nm_per_μm": 0, "efficiency_of_an_ideal_solar_cell_0.5_μm_thick_by_direct_absorption_percent": 0.0}, "ground_state": {"method": "r²SCAN+rVV10", "program": "dft", "energy_above_hull_meV_per_atom": 265, "magnetic_order": "antiferromagnetic"}, "notes_on_the_results": {"notes": ["Every transition is moved up by 2.52 eV, which makes the least direct gap 3.90 eV, as in HSE06. That is also its band gap, to within 0.02 eV.", "The transition across r²SCAN+rVV10's least direct gap, at the zone-boundary point k = (0.5, 0.5, −0.5), is forbidden or nearly so: its Kane energy 2|p|²/m is under 0.01 eV. The first transition at that point whose mean Kane energy is 1 eV or more lies 2.61 eV higher.", "Direct absorption that is under 1 per μm, but can still matter in a thick piece, begins at the least direct gap of 3.90 eV.", "Some polarisation reaches 1 per μm at 4.44 eV, and each has done so by 5.05 eV. But they don't all reach it at once until 5.98 eV.", "Up to 11 eV, the mean ε₂, smoothed by 0.1 eV, has 5 peaks, of which the lowest in energy and the most prominent are 0.53 at 5.1 eV, 5.2 at 6.9 eV, 4.3 at 7.9 eV and 1.7 at 9.9 eV.", "The shift exceeds the gap that it corrects, so the strength of the absorption near the edge is uncertain. Where that absorption is strong, the index is uncertain too, even at long wavelengths. In a magnet one shift for all transitions is crude, and those within an ion's own shell, which colour many such crystals, are missing. Local fields would lower the index and the absorption most for light polarised perpendicular to its chains."]}, "run_times": {"this_property": ["HSE06 single point with band energies (68 atoms, 15 k-points, bands at 5 k-points, spin-polarised): 1.7 min on 32 vCPUs (AMD EPYC).", "r²SCAN+rVV10 single point with independent-particle optics (68 atoms, 48 k-points, 317 bands, k·p interpolation between the k-points, spin-polarised): 4.0 min on 16 vCPUs (AMD EPYC).", "r²SCAN+rVV10 single point with independent-particle optics (68 atoms, 48 k-points, 1 k-point for the optics, 84 empty bands, spin-polarised): 3.3 min on 16 vCPUs (AMD EPYC).", "Together these used 2.9 vCPU-hours."]}}